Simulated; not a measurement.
{"material": "amorphous Al₀.₈Sc₀.₂O₁.₅ on InP", "family": "amorphous insulators on silicon, germanium and other cubic channels", "design": {"channel": "InP", "host": "Al", "guest": "Sc", "share": 0.2, "nitrogen": 0}, "what": "one cell of amorphous Al₀.₈Sc₀.₂O₁.₅", "formula": "Al40Sc10O75", "method": "Quenched from the melt with the learned potential PET-MAD, which also gave the vibrations, and relaxed with its cell in r²SCAN (our DFT code). The gap with vibrations is from one snapshot, so its difference from the gap at rest is noisy. A gap is at Γ. It passes over one filled level for every 20 anions, and up to as many empty ones that are spread over fewer than ten atoms. The number of empty levels that are passed over is 1 in r²SCAN, 0 in HSE06, and in dielectric-dependent PBE0 0 at rest and 0 in the snapshot. So those four gaps may not all end on the same level. With no empty level passed over in each, and the same filled ones, the gaps would be 4.29, 5.57, 7.07 and 6.66 eV. Our DFT code is version 0.2.0, and VASP is version 6.6.1, in our patched build r10. PET-MAD gives forces in two ways, as the gradient of its energy and by a quicker direct prediction, which needn't agree with it. This cell was quenched with the gradient, and the glasses in the method's own check against measurements with the direct forces. The optical permittivity is from r²SCAN in VASP.", "check_against_measurements": {"summary": "This method failed its check, against internal photoemission from one group on 12 channels and photoemission from seven groups on silicon. Between channels, a change in the insulator's conduction edge over the channel's valence edge was 0.68 eV off (root mean square), where 0.5 was allowed and predicting no change gives 0.70. A change of insulator was 0.69 eV off for electrons, against 0.64, and 0.87 for holes, against 0.92. Without silica, both were about twice as far off as predicting no change. Against internal photoemission, the conduction edges of insulators other than silica lay 0.5 eV too low on silicon, on average, and 0.5 eV too high on germanium. Barriers for holes were 0.7 eV too high on average, and Al₂O₃'s and HfO₂'s on silicon 0.9 to 2.3 eV too high. Nine of the alloy channels weren't compared, SiGe among them. The channel's gap, which the barrier for electrons subtracts, is unchecked, as are the density, the permittivity and the bonds.", "properties": {}}, "caveats": ["By our own rule, a cell is partly crystallised if its cations' strongest Bragg peak is over half a perfect crystal's. Glassy ones have 0.15 to 0.4 of it, and some lie between.", "The hybrid's gaps of these glasses can miss those of real films by about 2 eV either way. Silica's is 9.9 eV against a measured 8.9 (Afanas'ev and Stesmans, 2000)."], "quench_ps": 13.8, "partly_crystallised": false, "density_g_cm3": 3.215, "optical_permittivity_zz": 3.079, "gap_ev": {"r2scan": 4.65, "hse06": 5.565, "dielectric_dependent_pbe0": 7.073, "dielectric_dependent_pbe0_with_vibrations": 6.665}, "cations": {"Al": {"anions_around": 4.575, "median_bond_angstrom": 1.809}, "Sc": {"anions_around": 6.0, "median_bond_angstrom": 2.133}}, "largest_force_left_ev_angstrom": 0.06, "structure_from_learned_potential": {"lattice_angstrom": [[11.232, 0.0, 0.0], [0.0, 11.232, 0.0], [0.0, 0.0, 11.232]], "sites_fractional": [["O", 0.4565, 0.4784, 0.3206], ["O", 0.8482, 0.6055, 0.3999], ["O", 0.2701, 0.4008, 0.4119], ["O", 0.5609, 0.3944, 0.8495], ["Al", 0.5649, 0.6262, 0.6039], ["O", 0.3118, 0.3462, 0.1821], ["Al", 0.0862, 0.4179, 0.6223], ["O", 0.0727, 0.5098, 0.4849], ["Al", 0.0628, 0.7488, 0.8815], ["O", 0.0972, 0.3256, 0.77], ["O", 0.961, 0.4058, 0.2945], ["O", 0.574, 0.7713, 0.6726], ["Al", 0.3286, 0.7882, 0.3008], ["O", 0.905, 0.8132, 0.2109], ["Al", 0.9768, 0.8701, 0.0803], ["O", 0.9021, 0.1905, 0.1888], ["Al", 0.6958, 0.3188, 0.4907], ["Al", 0.2171, 0.395, 0.0685], ["Al", 0.2606, 0.3478, 0.7855], ["Al", 0.2336, 0.8676, 0.5546], ["Sc", 0.4815, 0.8578, 0.0902], ["Sc", 0.3574, 0.1713, 0.193], ["Al", 0.9127, 0.7399, 0.3478], ["Al", 0.9289, 0.4702, 0.4258], ["O", 0.5274, 0.3248, 0.5124], ["Al", 0.2017, 0.09, 0.9], ["Sc", 0.026, 0.1306, 0.6352], ["O", 0.0634, 0.6784, 0.3051], ["Al", 0.2057, 0.2517, 0.4102], ["O", 0.898, 0.4206, 0.032], ["O", 0.1125, 0.2675, 0.5422], ["Al", 0.8154, 0.1266, 0.3351], ["O", 0.6035, 0.6656, 0.4555], ["O", 0.9841, 0.8888, 0.9188], ["Sc", 0.3004, 0.6254, 0.691], ["O", 0.9761, 0.8328, 0.4549], ["Al", 0.5474, 0.7351, 0.8565], ["Al", 0.5562, 0.3828, 0.6911], ["O", 0.896, 0.1898, 0.75], ["O", 0.46, 0.6181, 0.7912], ["O", 0.8956, 0.9753, 0.6909], ["O", 0.6905, 0.2937, 0.6575], ["Al", 0.3112, 0.8474, 0.8344], ["Al", 0.6511, 0.6492, 0.0816], ["O", 0.7163, 0.0429, 0.2412], ["O", 0.1105, 0.9693, 0.5667], ["O", 0.8278, 0.4083, 0.8243], ["O", 0.0629, 0.7351, 0.0472], ["O", 0.2885, 0.417, 0.9293], ["O", 0.6518, 0.9773, 0.6716], ["O", 0.0414, 0.7662, 0.7122], ["Al", 0.0741, 0.1498, 0.1413], ["Sc", 0.5047, 0.1341, 0.4466], ["O", 0.7344, 0.8194, 0.3475], ["O", 0.4522, 0.0859, 0.6249], ["O", 0.7141, 0.5958, 0.9547], ["O", 0.6636, 0.5728, 0.2119], ["O", 0.3434, 0.8743, 0.6742], ["O", 0.086, 0.3102, 0.0874], ["Sc", 0.718, 0.1276, 0.7401], ["O", 0.22, 0.4758, 0.6862], ["Al", 0.9694, 0.8637, 0.6093], ["Al", 0.8288, 0.1214, 0.0513], ["Sc", 0.5764, 0.3911, 0.2307], ["O", 0.6794, 0.8039, 0.1023], ["Al", 0.9484, 0.3512, 0.1585], ["O", 0.0782, 0.973, 0.1604], ["O", 0.969, 0.14, 0.9796], ["Al", 0.7219, 0.843, 0.707], ["O", 0.6605, 0.5095, 0.6495], ["O", 0.3707, 0.9869, 0.1641], ["O", 0.2395, 0.9409, 0.9369], ["O", 0.4706, 0.1887, 0.0544], ["O", 0.2834, 0.6356, 0.3365], ["O", 0.5084, 0.6748, 0.0146], ["O", 0.2082, 0.5347, 0.1449], ["Sc", 0.4592, 0.5059, 0.9405], ["O", 0.1401, 0.1615, 0.2917], ["Al", 0.3049, 0.4824, 0.2722], ["Al", 0.5023, 0.932, 0.6271], ["Al", 0.5851, 0.8105, 0.389], ["Al", 0.153, 0.6328, 0.4299], ["O", 0.2967, 0.1853, 0.8255], ["O", 0.2511, 0.8852, 0.398], ["O", 0.8371, 0.9618, 0.0788], ["Al", 0.803, 0.4213, 0.6709], ["Al", 0.7637, 0.8894, 0.2105], ["O", 0.5659, 0.1711, 0.8312], ["Al", 0.4185, 0.4316, 0.4683], ["O", 0.4299, 0.5489, 0.5728], ["O", 0.6905, 0.8161, 0.8603], ["Al", 0.4326, 0.177, 0.7481], ["O", 0.9459, 0.5075, 0.6614], ["O", 0.7817, 0.0436, 0.8924], ["O", 0.4028, 0.3277, 0.7027], ["Al", 0.2314, 0.9514, 0.0999], ["Al", 0.57, 0.2754, 0.9627], ["O", 0.7059, 0.1748, 0.4361], ["Al", 0.8437, 0.5244, 0.9299], ["O", 0.9474, 0.6304, 0.868], ["O", 0.6888, 0.4218, 0.3719], ["Sc", 0.9615, 0.3006, 0.8792], ["O", 0.342, 0.1707, 0.3971], ["O", 0.5205, 0.9277, 0.4702], ["Sc", 0.0741, 0.9804, 0.3741], ["O", 0.6992, 0.213, 0.0529], ["Al", 0.6976, 0.5781, 0.3617], ["O", 0.4818, 0.7944, 0.27], ["O", 0.2087, 0.1207, 0.057], ["O", 0.4527, 0.8553, 0.8935], ["Al", 0.5954, 0.1198, 0.1391], ["O", 0.9379, 0.0771, 0.4161], ["O", 0.0902, 0.0702, 0.7934], ["Al", 0.9415, 0.026, 0.8433], ["Al", 0.1452, 0.6774, 0.166], ["O", 0.5339, 0.1988, 0.2666], ["O", 0.2116, 0.7105, 0.5543], ["O", 0.2563, 0.7954, 0.1585], ["Al", 0.7135, 0.9201, 0.9757], ["O", 0.8294, 0.7501, 0.6448], ["O", 0.2221, 0.7194, 0.8399], ["O", 0.544, 0.4103, 0.0624], ["O", 0.592, 0.9906, 0.0477], ["O", 0.8477, 0.3728, 0.5233], ["Al", 0.9333, 0.6524, 0.7125]]}, "structure_after_r2scan": {"lattice_angstrom": [[11.326, -0.006, 0.125], [-0.006, 11.216, 0.095], [0.125, 0.095, 11.098]], "sites_fractional": [["O", 0.4585, 0.4725, 0.3175], ["O", 0.8494, 0.6073, 0.3992], ["O", 0.2707, 0.403, 0.4147], ["O", 0.557, 0.3996, 0.8488], ["Al", 0.5665, 0.6302, 0.6067], ["O", 0.3068, 0.3412, 0.1852], ["Al", 0.0842, 0.4174, 0.6281], ["O", 0.0718, 0.5108, 0.4885], ["Al", 0.0628, 0.7433, 0.8797], ["O", 0.095, 0.3326, 0.7794], ["O", 0.9713, 0.4162, 0.2944], ["O", 0.5764, 0.7771, 0.672], ["Al", 0.3275, 0.7887, 0.2969], ["O", 0.8995, 0.8022, 0.2093], ["Al", 0.9772, 0.8642, 0.0798], ["O", 0.9119, 0.1951, 0.2028], ["Al", 0.6955, 0.3172, 0.4909], ["Al", 0.2196, 0.3935, 0.0674], ["Al", 0.2587, 0.3485, 0.7856], ["Al", 0.2352, 0.8654, 0.5534], ["Sc", 0.4812, 0.8607, 0.0863], ["Sc", 0.3582, 0.1684, 0.1977], ["Al", 0.9291, 0.7328, 0.3451], ["Al", 0.9304, 0.4715, 0.4293], ["O", 0.5272, 0.3216, 0.508], ["Al", 0.191, 0.089, 0.8938], ["Sc", 0.0117, 0.1272, 0.6207], ["O", 0.0736, 0.6759, 0.3041], ["Al", 0.205, 0.2541, 0.4121], ["O", 0.8962, 0.4149, 0.0347], ["O", 0.1086, 0.2687, 0.5444], ["Al", 0.8229, 0.1266, 0.3456], ["O", 0.6021, 0.6684, 0.4534], ["O", 0.9859, 0.8839, 0.9165], ["Sc", 0.3017, 0.6242, 0.6912], ["O", 0.9781, 0.8336, 0.4497], ["Al", 0.5487, 0.7431, 0.8474], ["Al", 0.5523, 0.3887, 0.6895], ["O", 0.8897, 0.1911, 0.738], ["O", 0.462, 0.623, 0.788], ["O", 0.8892, 0.9615, 0.6924], ["O", 0.6839, 0.297, 0.6576], ["Al", 0.3103, 0.846, 0.8336], ["Al", 0.6506, 0.6518, 0.0789], ["O", 0.738, 0.0562, 0.2291], ["O", 0.1099, 0.9635, 0.5679], ["O", 0.8202, 0.4024, 0.8278], ["O", 0.0645, 0.7304, 0.047], ["O", 0.292, 0.4184, 0.9272], ["O", 0.6532, 0.9828, 0.6651], ["O", 0.0422, 0.7577, 0.7097], ["Al", 0.0743, 0.1509, 0.1427], ["Sc", 0.5009, 0.1348, 0.4514], ["O", 0.723, 0.8408, 0.351], ["O", 0.4515, 0.0845, 0.6326], ["O", 0.7153, 0.5939, 0.9542], ["O", 0.6648, 0.575, 0.2118], ["O", 0.3425, 0.8704, 0.672], ["O", 0.0888, 0.3102, 0.0883], ["Sc", 0.7113, 0.1306, 0.7417], ["O", 0.2207, 0.475, 0.6819], ["Al", 0.9721, 0.8572, 0.6071], ["Al", 0.8268, 0.1199, 0.0803], ["Sc", 0.5851, 0.3921, 0.2307], ["O", 0.6789, 0.8048, 0.1014], ["Al", 0.9546, 0.3544, 0.1619], ["O", 0.0757, 0.9679, 0.1646], ["O", 0.9595, 0.1382, 0.9878], ["Al", 0.7374, 0.8569, 0.7046], ["O", 0.6619, 0.5123, 0.648], ["O", 0.3665, 0.9874, 0.1589], ["O", 0.2334, 0.9404, 0.9313], ["O", 0.4717, 0.1934, 0.057], ["O", 0.2897, 0.6337, 0.333], ["O", 0.51, 0.6797, 0.0122], ["O", 0.218, 0.5347, 0.1401], ["Sc", 0.4583, 0.5119, 0.942], ["O", 0.1417, 0.1575, 0.2947], ["Al", 0.3099, 0.4798, 0.2695], ["Al", 0.5045, 0.9314, 0.63], ["Al", 0.5781, 0.8151, 0.3887], ["Al", 0.1612, 0.6256, 0.4297], ["O", 0.2898, 0.186, 0.8237], ["O", 0.2486, 0.8858, 0.3939], ["O", 0.8401, 0.9556, 0.0741], ["Al", 0.7992, 0.4189, 0.6722], ["Al", 0.7645, 0.8883, 0.2091], ["O", 0.5614, 0.1747, 0.8354], ["Al", 0.4191, 0.4293, 0.4691], ["O", 0.4363, 0.5441, 0.5755], ["O", 0.6909, 0.8198, 0.8573], ["Al", 0.4299, 0.1785, 0.7529], ["O", 0.9417, 0.5033, 0.6631], ["O", 0.779, 0.0395, 0.8848], ["O", 0.4027, 0.3287, 0.7021], ["Al", 0.229, 0.9523, 0.096], ["Al", 0.5698, 0.2822, 0.9629], ["O", 0.7068, 0.1727, 0.4386], ["Al", 0.8416, 0.5182, 0.9321], ["O", 0.9476, 0.6243, 0.8706], ["O", 0.6921, 0.424, 0.3727], ["Sc", 0.9533, 0.2924, 0.8778], ["O", 0.3389, 0.1719, 0.4015], ["O", 0.5098, 0.9299, 0.4705], ["Sc", 0.0805, 0.9823, 0.3745], ["O", 0.7013, 0.2179, 0.0542], ["Al", 0.6995, 0.5811, 0.3625], ["O", 0.4792, 0.7973, 0.2679], ["O", 0.203, 0.1172, 0.0533], ["O", 0.4512, 0.8602, 0.889], ["Al", 0.5947, 0.124, 0.1368], ["O", 0.9422, 0.0805, 0.4341], ["O", 0.078, 0.0755, 0.7908], ["Al", 0.9358, 0.0207, 0.8448], ["Al", 0.1524, 0.675, 0.161], ["O", 0.5335, 0.1901, 0.2697], ["O", 0.2172, 0.7076, 0.551], ["O", 0.2585, 0.7952, 0.1529], ["Al", 0.7153, 0.9203, 0.9747], ["O", 0.8308, 0.7466, 0.6434], ["O", 0.2223, 0.7169, 0.8403], ["O", 0.5416, 0.4154, 0.0646], ["O", 0.5951, 0.9932, 0.0516], ["O", 0.8466, 0.37, 0.5228], ["Al", 0.9299, 0.6481, 0.714]]}, "run_times": ["r²SCAN and HSE06 on the channel's crystal in our DFT code (8 atoms): 28 s on 16 vCPUs (AMD EPYC).", "melt and quench of the insulator on the channel with PET-MAD, 10 runs (265 atoms): 677 to 1,438 s each on 16 vCPUs (AMD EPYC, Intel Xeon).", "r²SCAN relaxation of the stack in our DFT code, 10 runs (265 atoms): 158 to 316 s each on 16 vCPUs (AMD EPYC).", "melt, quench and vibrations of the glass with PET-MAD, on its energy's gradient, 6 runs (125 atoms): 2,497 to 2,616 s each on 4 vCPUs (Intel Xeon).", "r²SCAN relaxation of the glass in our DFT code, 6 runs (125 atoms): 159 to 371 s each on 16 vCPUs (Intel Xeon).", "levels of the glass in our DFT code, once with HSE06 and twice with dielectric-dependent PBE0, 6 runs (125 atoms): 276 to 1,041 s each on 16 vCPUs (Intel Xeon)."]}